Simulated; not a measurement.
{"material": "amorphous SiO₂/largely crystalline HfO₂ with an oxide layer of Nb, at 10.9×10¹⁴ cations/cm²", "family": "thinner and thicker dipole layers between amorphous silica and largely crystalline hafnia", "design": {"dopant": "Nb", "codopant": null, "share": 50, "cations": 12}, "added_cations_1e14_per_cm2": {"Nb": 10.88}, "method": "Learned potentials made this structure. NEP89 quenched the two films, and PET-MAD relaxed them, and then, with every mass set to 25 u, melted the middle of the stack at 5000 K, held it at 3200 K for 4.5 ps, cooled it to 1400 K in 9 ps and then to 100 K, and relaxed it. r²SCAN at 500 eV (PAW, Γ point, dipole correction) then relaxed it for up to 12 steps, towards 0.12 eV/Å. Atoms tagged 0 stayed where the potentials put them, and those tagged 2 moved as one body. The undoped stacks' and crystalline oxides' values were calculated beforehand in the DFT code, with the same PAW files. A threshold shift is the vacuum step of a blank, which is the same stack with a layer of HfO₂, less this stack's. The blank's layer has as many cations as this one. What HSE06 adds to the blank is taken from a blank with eight. No cell was tested for whether bonds still join the silica to the hafnia.", "check_against_measurements": "At this dose the method failed its check. With La, Al and Y, mean shifts from the blank were 0.37 V off, where predicting no shift gives 0.29, though the three came out in the measured order. From the stack with no layer, which wasn't the check's zero, they were 0.20 V off. The measured values were interpolated or scaled from other doses, and the other elements and quantities are unchecked at this one. No measured shift was compared for Nb.", "limits": "There is no silicon channel, gate metal or fixed charge, and the layer was put at the interface by hand. The potentials have no explicit long-range electrostatics. PET-MAD's energies favour large dipoles more than r²SCAN's do, so it probably exaggerates differences between layers. The slab's free faces can set its gap. The melt's height is fixed by an assumed volume for each oxide, which the added thickness mostly repeats.", "note": "This is one small glass. Its step scatters from glass to glass by 0.6 to 1.2 V, depending on the layer, so only the mean of many is a prediction. A state's shares are as the DFT code divides it among the atoms, and another division would give other shares.", "zero_of_the_shifts": "The blank only adds HfO₂ to HfO₂, which should shift nothing, yet its vacuum step lies 0.41 ± 0.05 V from that of the stack with no layer, for an unknown cause. So the zero of these shifts is unsure by about that much, and those from the blank were mostly more negative than the measured ones.", "threshold_shift_of_all_cells_V": {"mean": -0.447, "standard_error": 0.063, "cells": 127, "mean_from_the_stack_with_no_layer": -0.03}, "r2SCAN": {"vacuum_step_hafnia_less_silica_eV": -0.837, "slab_gap_eV": 2.757, "highest_filled_state_shares": {"O": 0.95, "Si": 0.0, "Hf": 0.05, "Nb": 0.0}, "lowest_empty_state_shares": {"O": 0.31, "Si": 0.03, "Hf": 0.0, "Nb": 0.65}, "threshold_shift_V": -0.918, "largest_force_left_eV_per_angstrom": 0.098, "dopants": {"Nb": {"effective_coordination_number": 4.73, "oxygen_bond_angstrom": 1.915, "share_of_its_oxygens_on_Si": 0.26, "share_of_its_oxygens_on_Hf": 0.48}}, "Si_O_Si_bridges": 42, "oxygens_on_one_Si": 12, "O_O_bonds": 0}, "structure_from_the_learned_potentials": {"cell_angstrom": [10.5, 10.5, 31.0], "elements": "O O O O O O O O O Si O O Si Si O Si Si Si O O O O O O O Si O O O O O Si O O O O O O O O O O Si Si Si O Si O O O Si O O O Si Si O O Si Si Si O Si O Si Si O O Si O Si Si O Hf O O Hf Hf Hf O O Hf Hf O O O O Hf O O O O Hf Hf Hf Hf Hf O O O O Hf Hf O O O Hf O Hf O O O Hf Hf O O Hf O O Hf O Hf O O O Hf Hf O O O O O O Hf O O O O O O O O O O O O O Nb O Nb Nb O O O O O O O O Nb Nb O Nb Nb O O O O Nb O O O O O Nb O O Nb O Nb O O O O O Nb", "tags": "011011101101010001010010001001110010000111001101111111010001000001001111211122121221111211221111112221122222122211212222221212211111221222121111111111111111111111111111111111111111111111", "positions_angstrom": [[2.528, 2.356, 7.578], [3.815, 9.033, 9.154], [9.502, 0.063, 10.548], [9.384, 2.866, 5.305], [7.627, 10.465, 15.107], [1.674, 4.722, 10.86], [7.999, 1.7, 11.897], [5.701, 1.542, 7.963], [5.282, 1.845, 10.586], [2.366, 8.372, 9.473], [9.777, 0.232, 5.575], [2.433, 7.35, 10.726], [1.121, 2.605, 8.352], [5.673, 3.455, 14.301], [4.651, 5.591, 5.035], [5.046, 5.304, 8.19], [5.757, 1.38, 6.35], [10.028, 9.442, 9.52], [10.267, 6.33, 7.391], [5.897, 2.295, 13.224], [6.161, 8.542, 7.693], [0.676, 4.146, 8.195], [7.079, 4.215, 11.6], [8.3, 8.687, 6.023], [2.06, 7.514, 8.176], [2.782, 2.344, 5.959], [5.224, 10.348, 12.326], [6.246, 7.569, 5.25], [6.214, 5.723, 7.158], [9.766, 2.566, 20.859], [1.159, 9.438, 9.645], [2.536, 5.941, 11.511], [2.756, 3.814, 5.271], [6.211, 10.37, 5.876], [9.684, 3.491, 11.086], [10.495, 1.789, 7.51], [9.468, 9.701, 8.029], [2.093, 6.323, 5.866], [4.251, 1.66, 5.737], [6.083, 8.885, 10.257], [1.22, 2.324, 9.958], [9.401, 8.017, 9.914], [6.706, 8.83, 6.196], [8.045, 3.649, 5.892], [6.157, 9.091, 11.859], [7.566, 2.658, 9.557], [3.29, 5.213, 5.854], [7.372, 6.659, 10.987], [9.69, 0.271, 13.239], [4.941, 6.657, 9.125], [5.008, 1.451, 12.136], [5.399, 4.009, 9.078], [5.727, 7.679, 12.588], [9.895, 6.395, 11.815], [1.117, 7.121, 6.905], [8.114, 3.079, 11.04], [1.428, 1.684, 5.31], [7.371, 4.934, 5.063], [9.78, 4.975, 8.157], [0.804, 3.36, 11.17], [6.162, 5.963, 5.552], [6.855, 2.518, 5.915], [9.676, 9.382, 6.458], [8.59, 4.231, 7.331], [10.389, 1.69, 5.879], [5.262, 8.276, 9.013], [3.717, 4.89, 7.384], [0.492, 8.458, 6.213], [8.916, 6.642, 10.559], [9.1, 5.433, 9.52], [5.97, 2.492, 9.262], [8.717, 0.266, 11.943], [3.531, 9.013, 25.965], [3.774, 3.936, 17.044], [0.548, 5.832, 15.22], [5.28, 5.535, 20.124], [1.782, 2.612, 25.534], [1.783, 7.861, 25.532], [3.212, 4.172, 20.571], [7.034, 6.572, 25.901], [3.595, 0.332, 22.381], [3.531, 5.197, 24.434], [5.282, 7.86, 25.533], [8.566, 5.022, 20.37], [1.92, 3.419, 15.932], [2.559, 0.626, 17.712], [1.018, 0.518, 19.93], [0.036, 10.447, 24.434], [7.156, 2.592, 21.71], [5.155, 8.108, 20.042], [0.03, 3.762, 25.958], [5.281, 9.327, 24.145], [1.915, 1.207, 21.688], [1.844, 6.955, 21.904], [5.121, 6.958, 21.816], [7.031, 9.032, 20.171], [5.273, 1.256, 21.667], [7.13, 7.285, 18.869], [0.033, 6.573, 25.901], [3.533, 1.322, 25.907], [1.783, 4.076, 24.143], [8.968, 7.597, 17.902], [8.643, 1.22, 21.889], [8.784, 9.331, 24.141], [1.784, 1.35, 23.953], [8.785, 6.602, 23.947], [8.782, 2.61, 25.527], [0.033, 9.014, 25.959], [10.45, 9.3, 20.632], [7.029, 3.761, 25.954], [5.279, 1.348, 23.947], [7.033, 1.321, 25.898], [8.947, 6.556, 21.793], [1.923, 7.259, 18.611], [5.282, 6.599, 23.949], [8.259, 5.843, 17.012], [5.28, 2.611, 25.528], [8.782, 4.079, 24.14], [8.788, 1.351, 23.945], [0.032, 5.196, 24.432], [1.785, 6.598, 23.949], [7.032, 10.445, 24.432], [0.072, 0.26, 22.273], [3.532, 3.764, 25.96], [0.087, 5.506, 22.304], [7.031, 5.196, 24.432], [3.532, 10.446, 24.438], [5.145, 5.313, 17.454], [9.679, 3.712, 16.003], [0.126, 4.382, 18.492], [3.535, 5.439, 22.258], [3.521, 7.974, 22.228], [1.785, 9.325, 24.141], [8.784, 7.863, 25.529], [6.906, 0.092, 22.278], [3.532, 6.571, 25.904], [0.032, 1.322, 25.904], [5.28, 4.077, 24.138], [6.82, 3.47, 15.445], [7.033, 9.012, 25.958], [2.19, 5.922, 20.072], [3.53, 1.336, 20.199], [7.4, 3.297, 19.081], [8.678, 10.351, 20.438], [7.104, 7.824, 21.775], [1.101, 2.974, 12.732], [5.784, 0.283, 19.865], [8.259, 4.738, 15.568], [9.19, 7.774, 20.014], [0.821, 4.808, 16.754], [6.696, 4.218, 20.7], [2.888, 3.558, 18.722], [8.764, 5.708, 14.062], [6.014, 7.792, 16.572], [0.141, 9.184, 18.347], [1.949, 3.103, 21.568], [10.437, 8.344, 13.995], [0.257, 6.719, 17.619], [4.196, 3.27, 14.973], [9.289, 3.368, 19.301], [5.322, 6.972, 18.287], [7.691, 9.521, 12.201], [0.059, 6.584, 13.566], [6.786, 9.485, 16.54], [6.968, 5.33, 22.264], [3.532, 1.938, 12.571], [8.737, 8.423, 16.046], [3.671, 7.85, 17.943], [9.462, 9.849, 14.896], [4.962, 2.394, 17.76], [1.719, 8.359, 20.282], [7.749, 9.532, 18.122], [4.966, 3.22, 21.089], [4.143, 5.525, 11.576], [4.339, 0.9, 18.532], [2.483, 5.602, 17.216], [10.488, 8.01, 22.165], [0.692, 0.476, 18.01], [5.252, 10.322, 17.142], [2.41, 2.434, 14.06], [10.496, 0.187, 16.121], [9.92, 1.839, 18.211], [2.078, 0.874, 14.618], [5.792, 5.011, 13.742], [1.868, 6.208, 12.974], [5.972, 5.807, 12.032]]}, "structure_after_r2SCAN": {"cell_angstrom": [10.5, 10.5, 31.0], "elements": "O O O O O O O O O Si O O Si Si O Si Si Si O O O O O O O Si O O O O O Si O O O O O O O O O O Si Si Si O Si O O O Si O O O Si Si O O Si Si Si O Si O Si Si O O Si O Si Si O Hf O O Hf Hf Hf O O Hf Hf O O O O Hf O O O O Hf Hf Hf Hf Hf O O O O Hf Hf O O O Hf O Hf O O O Hf Hf O O Hf O O Hf O Hf O O O Hf Hf O O O O O O Hf O O O O O O O O O O O O O Nb O Nb Nb O O O O O O O O Nb Nb O Nb Nb O O O O Nb O O O O O Nb O O Nb O Nb O O O O O Nb", "tags": "011011101101010001010010001001110010000111001101111111010001000001001111211122121221111211221111112221122222122211212222221212211111221222121111111111111111111111111111111111111111111111", "positions_angstrom": [[2.528, 2.356, 7.578], [3.818, 8.999, 9.203], [9.508, -0.028, 10.626], [9.384, 2.866, 5.305], [7.711, 10.015, 15.276], [1.73, 4.63, 10.862], [8.148, 1.663, 11.992], [5.701, 1.542, 7.963], [5.264, 1.797, 10.548], [2.37, 8.318, 9.508], [9.777, 0.232, 5.575], [2.45, 7.257, 10.734], [1.121, 2.605, 8.352], [5.715, 3.257, 14.279], [4.651, 5.591, 5.035], [5.046, 5.304, 8.19], [5.757, 1.38, 6.35], [10.014, 9.398, 9.535], [10.267, 6.33, 7.391], [5.922, 2.148, 13.141], [6.161, 8.542, 7.693], [0.676, 4.146, 8.195], [7.093, 4.125, 11.597], [8.3, 8.687, 6.023], [2.06, 7.514, 8.176], [2.782, 2.344, 5.959], [5.149, 10.245, 12.236], [6.246, 7.569, 5.25], [6.214, 5.723, 7.158], [9.944, 1.962, 20.978], [1.146, 9.369, 9.686], [2.606, 5.842, 11.506], [2.756, 3.814, 5.271], [6.211, 10.37, 5.876], [9.714, 3.481, 11.074], [10.495, 1.789, 7.51], [9.468, 9.701, 8.029], [2.093, 6.323, 5.866], [4.251, 1.66, 5.737], [6.134, 8.785, 10.258], [1.217, 2.272, 9.943], [9.37, 7.971, 9.891], [6.706, 8.83, 6.196], [8.045, 3.649, 5.892], [6.14, 9.004, 11.86], [7.584, 2.565, 9.601], [3.29, 5.213, 5.854], [7.481, 6.592, 11.163], [9.672, 0.036, 13.367], [4.94, 6.642, 9.124], [4.974, 1.355, 12.078], [5.445, 4.0, 9.057], [5.707, 7.598, 12.599], [10.057, 6.377, 11.784], [1.117, 7.121, 6.905], [8.16, 3.002, 11.07], [1.428, 1.684, 5.31], [7.371, 4.934, 5.063], [9.78, 4.975, 8.157], [0.829, 3.29, 11.179], [6.162, 5.963, 5.552], [6.855, 2.518, 5.915], [9.676, 9.382, 6.458], [8.59, 4.231, 7.331], [10.389, 1.69, 5.879], [5.269, 8.254, 9.018], [3.717, 4.89, 7.384], [0.492, 8.458, 6.213], [8.979, 6.596, 10.601], [9.101, 5.409, 9.525], [5.988, 2.474, 9.266], [8.744, 0.168, 12.042], [3.716, 8.342, 26.083], [3.839, 3.365, 17.131], [0.574, 5.51, 15.251], [5.476, 4.879, 20.236], [1.967, 1.941, 25.653], [1.968, 7.19, 25.65], [3.385, 3.503, 20.697], [7.219, 5.901, 26.019], [3.776, -0.324, 22.487], [3.716, 4.526, 24.552], [5.468, 7.189, 25.651], [8.732, 4.4, 20.497], [2.007, 3.012, 15.965], [2.713, 0.004, 17.832], [1.195, -0.085, 20.048], [0.221, 9.777, 24.552], [7.321, 1.938, 21.847], [5.38, 7.451, 20.162], [0.215, 3.092, 26.076], [5.466, 8.657, 24.263], [2.097, 0.574, 21.815], [2.02, 6.316, 22.026], [5.311, 6.288, 21.941], [7.218, 8.411, 20.329], [5.454, 0.609, 21.794], [7.354, 6.598, 18.97], [0.218, 5.902, 26.019], [3.719, 0.652, 26.025], [1.968, 3.406, 24.261], [9.134, 7.084, 17.981], [8.834, 0.599, 22.005], [8.97, 8.66, 24.259], [1.97, 0.679, 24.071], [8.971, 5.931, 24.065], [8.967, 1.939, 25.646], [0.218, 8.344, 26.077], [10.628, 8.686, 20.741], [7.215, 3.09, 26.072], [5.464, 0.678, 24.065], [7.219, 0.65, 26.016], [9.141, 5.935, 21.91], [2.169, 6.604, 18.747], [5.467, 5.928, 24.067], [8.586, 5.35, 16.922], [5.466, 1.94, 25.646], [8.967, 3.409, 24.258], [8.973, 0.681, 24.063], [0.217, 4.525, 24.551], [1.97, 5.928, 24.067], [7.218, 9.774, 24.55], [0.253, -0.386, 22.388], [3.718, 3.093, 26.078], [0.269, 4.863, 22.413], [7.217, 4.526, 24.55], [3.718, 9.775, 24.556], [5.264, 4.686, 17.562], [9.884, 3.222, 15.784], [0.147, 3.826, 18.432], [3.725, 4.776, 22.372], [3.708, 7.31, 22.326], [1.97, 8.654, 24.259], [8.969, 7.192, 25.647], [7.09, -0.572, 22.38], [3.717, 5.901, 26.022], [0.218, 0.651, 26.022], [5.465, 3.407, 24.256], [6.958, 3.206, 15.322], [7.218, 8.342, 26.076], [2.388, 5.278, 20.205], [3.689, 0.765, 20.313], [7.563, 2.65, 19.217], [8.859, 9.742, 20.559], [7.3, 7.162, 21.91], [1.095, 2.872, 12.734], [5.926, -0.341, 19.995], [8.501, 4.326, 15.416], [9.354, 7.181, 20.122], [0.849, 4.408, 16.762], [6.861, 3.566, 20.84], [3.009, 2.969, 18.831], [8.896, 5.352, 13.899], [6.259, 7.174, 16.689], [0.194, 8.676, 18.439], [2.119, 2.468, 21.712], [10.519, 8.07, 14.035], [0.46, 6.234, 17.755], [4.28, 2.972, 14.992], [9.437, 2.777, 19.421], [5.551, 6.325, 18.401], [7.638, 9.492, 12.248], [0.173, 6.323, 13.57], [6.932, 8.909, 16.666], [7.133, 4.667, 22.393], [3.518, 1.862, 12.524], [8.917, 8.018, 16.154], [3.905, 7.212, 18.084], [9.559, 9.511, 14.996], [5.041, 1.779, 17.784], [1.878, 7.732, 20.372], [7.843, 8.913, 18.284], [5.144, 2.582, 21.227], [4.209, 5.439, 11.543], [4.48, 0.301, 18.641], [2.58, 5.036, 17.302], [10.669, 7.377, 22.273], [0.837, -0.089, 18.136], [5.382, 9.668, 17.306], [2.402, 2.231, 14.051], [10.669, -0.252, 16.215], [10.062, 1.268, 18.34], [2.077, 0.624, 14.462], [5.77, 4.834, 13.758], [1.995, 6.037, 13.008], [6.018, 5.708, 12.098]]}, "run_times": ["melt and quench of 2 cells with the learned potential PET-MAD, 64 runs (186 atoms): 3,165 to 6,610 s each on 4 vCPUs (AMD EPYC, Intel Xeon).", "r²SCAN relaxation, 128 runs (186 atoms): 113 to 1,153 s each on 16 vCPUs (AMD EPYC, Intel Xeon).", "HSE06 single point, 4 runs (186 atoms): 591 to 1,228 s each on 16 vCPUs (AMD EPYC, Intel Xeon)."]}